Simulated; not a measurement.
{"material": "amorphous Sr₀.₆Ta₀.₄O₁.₆ on 4H-SiC", "family": "amorphous insulators on GaN and silicon carbide", "design": {"channel": "4H-SiC", "host": "Sr", "guest": "Ta", "share": 0.4, "nitrogen": 0}, "what": "one periodic stack of amorphous Sr₀.₆Ta₀.₄O₁.₆ and 4H-SiC(0001), with two interfaces", "formula": "Sr21Ta14C120H24O68Si120", "method": "Quenched from the melt with the learned potential PET-MAD, and partly relaxed in r²SCAN with the channel's inner planes held. The barriers use this stack's line-up, HSE06 edges for the channel, and dielectric-dependent PBE0 edges for the vibrating glass. The channel is two mirrored halves, whose backs are capped with hydrogen and face each other across a gap.", "check_against_measurements": {"summary": "Barriers for holes were compared with 18 photoemission values from three groups, mostly of simple oxides on GaN. A change of insulator within one group's values was 0.63 eV off, against 1.03 eV for predicting no change, but among the metal oxides alone it was hardly better than predicting no change. Barriers for electrons failed the same check (1.6 eV off, no better than no change), and oxynitrides, the interface's own dipole and the other properties are unchecked.", "properties": {"barrier for holes": {"bar": "missed, with an error in a change of 0.63 eV, where 0.5 was allowed and predicting no change gives 1.03", "least_change_taken_as_resolved": "0.65 eV"}}, "failed": {"barrier for electrons": "an error in a change of 1.63 eV, against a bar of 0.50 and 1.60 for predicting no change"}}, "known_limit": "Against 12 measured cases on GaN and SiC, ten of this method's conduction edges were within about 0.8 eV, as often high as low. MgO's was about 3 eV too low, and that of an oxide of Al and Ti 1.5 eV too high. So a change in the barrier for electrons between insulators was no better than predicting none.", "caveats": ["By our own rule, a cell is partly crystallised if its cations' strongest Bragg peak is over half a perfect crystal's. Glassy ones have 0.15 to 0.4 of it, and some lie between.", "The hybrid's gaps of these glasses can miss those of real films by about 2 eV either way. Silica's is 9.9 eV against a measured 8.9 (Afanas'ev and Stesmans, 2000), and MgO's barriers on GaN are 2.3 eV for holes and 0.1 for electrons, against a measured 1.2 and 2.8 (Supardan and colleagues, 2019)."], "quench_ps": 13.8, "partly_crystallised": false, "strongest_bragg_peak_of_the_cations": 0.334, "barriers_ev": {"electrons": -0.141, "holes": 3.161}, "r2scan_gap_at_one_k_point_ev": 2.155, "largest_force_left_ev_angstrom": 0.163, "structure_from_learned_potential": {"lattice_angstrom": [[9.228, 5.328, 0.0], [-9.228, 5.328, 0.0], [0.0, 0.0, 46.257]], "sites_fractional": [["Si", 0.0016, 0.4998, 0.5923], ["Si", 0.1647, 0.8289, 0.5913], ["Si", 0.0059, 0.9992, 0.5923], ["Si", 0.1675, 0.3354, 0.5932], ["Si", 0.3288, 0.6604, 0.5936], ["Si", 0.3342, 0.1679, 0.5921], ["Si", 0.5084, 0.5086, 0.593], ["Si", 0.6654, 0.8346, 0.5915], ["Si", 0.4995, 0.0004, 0.5923], ["Si", 0.6675, 0.335, 0.5945], ["Si", 0.8313, 0.672, 0.5932], ["Si", 0.8326, 0.1655, 0.5928], ["C", 0.1671, 0.6653, 0.5785], ["C", 0.3311, 0.9997, 0.5789], ["C", 0.1687, 0.1694, 0.5791], ["C", 0.3354, 0.4994, 0.5795], ["C", 0.4959, 0.8307, 0.5792], ["C", 0.5013, 0.3354, 0.5801], ["C", 0.6689, 0.6707, 0.5776], ["C", 0.8367, 0.0, 0.5792], ["C", 0.6668, 0.1684, 0.579], ["C", 0.8338, 0.503, 0.5804], ["C", 0.0003, 0.8318, 0.5785], ["C", 0.0009, 0.3333, 0.579], ["Si", 0.167, 0.6664, 0.5379], ["Si", 0.3329, 0.0001, 0.538], ["Si", 0.167, 0.1676, 0.5381], ["Si", 0.3338, 0.5, 0.5384], ["Si", 0.4988, 0.8324, 0.5383], ["Si", 0.5002, 0.3336, 0.5386], ["Si", 0.6671, 0.6673, 0.5376], ["Si", 0.834, 1.0, 0.5383], ["Si", 0.6668, 0.1673, 0.5384], ["Si", 0.8332, 0.5004, 0.5388], ["Si", 0.9995, 0.8327, 0.5379], ["Si", 0.0001, 0.3332, 0.5382], ["C", 0.1667, 0.5, 0.5245], ["C", 0.3333, 0.8333, 0.5245], ["C", 0.1667, 1.0, 0.5245], ["C", 0.3333, 0.3333, 0.5245], ["C", 0.5, 0.6667, 0.5245], ["C", 0.5, 0.1667, 0.5245], ["C", 0.6667, 0.5, 0.5245], ["C", 0.8333, 0.8333, 0.5245], ["C", 0.6667, 1.0, 0.5245], ["C", 0.8333, 0.3333, 0.5245], ["C", 0.0, 0.6667, 0.5245], ["C", 0.0, 0.1667, 0.5245], ["Si", 0.1667, 0.5, 0.4836], ["Si", 0.3333, 0.8333, 0.4836], ["Si", 0.1667, 1.0, 0.4836], ["Si", 0.3333, 0.3333, 0.4836], ["Si", 0.5, 0.6667, 0.4836], ["Si", 0.5, 0.1667, 0.4836], ["Si", 0.6667, 0.5, 0.4836], ["Si", 0.8333, 0.8333, 0.4836], ["Si", 0.6667, 1.0, 0.4836], ["Si", 0.8333, 0.3333, 0.4836], ["Si", 0.0, 0.6667, 0.4836], ["Si", 0.0, 0.1667, 0.4836], ["C", 0.1667, 0.6667, 0.4699], ["C", 0.3333, 0.0, 0.4699], ["C", 0.1667, 0.1667, 0.4699], ["C", 0.3333, 0.5, 0.4699], ["C", 0.5, 0.8333, 0.4699], ["C", 0.5, 0.3333, 0.4699], ["C", 0.6667, 0.6667, 0.4699], ["C", 0.8333, 0.0, 0.4699], ["C", 0.6667, 0.1667, 0.4699], ["C", 0.8333, 0.5, 0.4699], ["C", 0.0, 0.8333, 0.4699], ["C", 0.0, 0.3333, 0.4699], ["Si", 0.1667, 0.6667, 0.4291], ["Si", 0.3333, 0.0, 0.4291], ["Si", 0.1667, 0.1667, 0.4291], ["Si", 0.3333, 0.5, 0.4291], ["Si", 0.5, 0.8333, 0.4291], ["Si", 0.5, 0.3333, 0.4291], ["Si", 0.6667, 0.6667, 0.4291], ["Si", 0.8333, 0.0, 0.4291], ["Si", 0.6667, 0.1667, 0.4291], ["Si", 0.8333, 0.5, 0.4291], ["Si", 0.0, 0.8333, 0.4291], ["Si", 0.0, 0.3333, 0.4291], ["C", 1.0, 0.5, 0.4156], ["C", 0.1667, 0.8333, 0.4156], ["C", 0.0, 0.0, 0.4156], ["C", 0.1667, 0.3333, 0.4156], ["C", 0.3333, 0.6667, 0.4156], ["C", 0.3333, 0.1667, 0.4156], ["C", 0.5, 0.5, 0.4156], ["C", 0.6667, 0.8333, 0.4156], ["C", 0.5, 1.0, 0.4156], ["C", 0.6667, 0.3333, 0.4156], ["C", 0.8333, 0.6667, 0.4156], ["C", 0.8333, 0.1667, 0.4156], ["Si", 1.0, 0.5, 0.3747], ["Si", 0.1667, 0.8333, 0.3747], ["Si", 0.0, 0.0, 0.3747], ["Si", 0.1667, 0.3333, 0.3747], ["Si", 0.3333, 0.6667, 0.3747], ["Si", 0.3333, 0.1667, 0.3747], ["Si", 0.5, 0.5, 0.3747], ["Si", 0.6667, 0.8333, 0.3747], ["Si", 0.5, 1.0, 0.3747], ["Si", 0.6667, 0.3333, 0.3747], ["Si", 0.8333, 0.6667, 0.3747], ["Si", 0.8333, 0.1667, 0.3747], ["C", 0.1667, 0.6667, 0.3611], ["C", 0.3333, 0.0, 0.3611], ["C", 0.1667, 0.1667, 0.3611], ["C", 0.3333, 0.5, 0.3611], ["C", 0.5, 0.8333, 0.3611], ["C", 0.5, 0.3333, 0.3611], ["C", 0.6667, 0.6667, 0.3611], ["C", 0.8333, 0.0, 0.3611], ["C", 0.6667, 0.1667, 0.3611], ["C", 0.8333, 0.5, 0.3611], ["C", 0.0, 0.8333, 0.3611], ["C", 0.0, 0.3333, 0.3611], ["H", 0.1667, 0.6667, 0.3379], ["H", 0.3333, 0.0, 0.3379], ["H", 0.1667, 0.1667, 0.3379], ["H", 0.3333, 0.5, 0.3379], ["H", 0.5, 0.8333, 0.3379], ["H", 0.5, 0.3333, 0.3379], ["H", 0.6667, 0.6667, 0.3379], ["H", 0.8333, 0.0, 0.3379], ["H", 0.6667, 0.1667, 0.3379], ["H", 0.8333, 0.5, 0.3379], ["H", 0.0, 0.8333, 0.3379], ["H", 0.0, 0.3333, 0.3379], ["Si", 0.0024, 0.5042, 0.9977], ["Si", 0.1698, 0.8359, 0.0026], ["Si", 0.0019, 0.9988, 0.9986], ["Si", 0.171, 0.3316, 0.9968], ["Si", 0.335, 0.6671, 0.0005], ["Si", 0.3363, 0.1696, 0.0029], ["Si", 0.5071, 0.5048, 0.9999], ["Si", 0.6658, 0.8323, 0.9992], ["Si", 0.5015, 0.9985, 0.0016], ["Si", 0.6693, 0.3302, 0.9995], ["Si", 0.8357, 0.6678, 0.0013], ["Si", 0.8344, 0.1656, 0.9987], ["C", 0.1685, 0.667, 0.0137], ["C", 0.3373, 0.0021, 0.0151], ["C", 0.1675, 0.1672, 0.0135], ["C", 0.3356, 0.4997, 0.0124], ["C", 0.5011, 0.8326, 0.014], ["C", 0.5053, 0.3367, 0.0136], ["C", 0.6701, 0.67, 0.0142], ["C", 0.8335, 0.9993, 0.0125], ["C", 0.6687, 0.165, 0.0138], ["C", 0.8344, 0.4989, 0.013], ["C", 0.0019, 0.8334, 0.0143], ["C", 0.0029, 0.3345, 0.0111], ["Si", 0.1666, 0.666, 0.0545], ["Si", 0.3341, 0.0003, 0.0553], ["Si", 0.1661, 0.1671, 0.0542], ["Si", 0.3332, 0.4994, 0.0538], ["Si", 0.5005, 0.8332, 0.0547], ["Si", 0.5014, 0.3345, 0.0545], ["Si", 0.6672, 0.6676, 0.0546], ["Si", 0.8333, 1.0, 0.0537], ["Si", 0.6674, 0.1665, 0.0545], ["Si", 0.8335, 0.4994, 0.054], ["Si", 0.0001, 0.8336, 0.0547], ["Si", 0.0007, 0.3335, 0.0531], ["C", 0.1667, 0.5, 0.0679], ["C", 0.3333, 0.8333, 0.0679], ["C", 0.1667, 1.0, 0.0679], ["C", 0.3333, 0.3333, 0.0679], ["C", 0.5, 0.6667, 0.0679], ["C", 0.5, 0.1667, 0.0679], ["C", 0.6667, 0.5, 0.0679], ["C", 0.8333, 0.8333, 0.0679], ["C", 0.6667, 1.0, 0.0679], ["C", 0.8333, 0.3333, 0.0679], ["C", 0.0, 0.6667, 0.0679], ["C", 0.0, 0.1667, 0.0679], ["Si", 0.1667, 0.5, 0.1089], ["Si", 0.3333, 0.8333, 0.1089], ["Si", 0.1667, 1.0, 0.1089], ["Si", 0.3333, 0.3333, 0.1089], ["Si", 0.5, 0.6667, 0.1089], ["Si", 0.5, 0.1667, 0.1089], ["Si", 0.6667, 0.5, 0.1089], ["Si", 0.8333, 0.8333, 0.1089], ["Si", 0.6667, 1.0, 0.1089], ["Si", 0.8333, 0.3333, 0.1089], ["Si", 0.0, 0.6667, 0.1089], ["Si", 0.0, 0.1667, 0.1089], ["C", 0.1667, 0.6667, 0.1225], ["C", 0.3333, 0.0, 0.1225], ["C", 0.1667, 0.1667, 0.1225], ["C", 0.3333, 0.5, 0.1225], ["C", 0.5, 0.8333, 0.1225], ["C", 0.5, 0.3333, 0.1225], ["C", 0.6667, 0.6667, 0.1225], ["C", 0.8333, 0.0, 0.1225], ["C", 0.6667, 0.1667, 0.1225], ["C", 0.8333, 0.5, 0.1225], ["C", 0.0, 0.8333, 0.1225], ["C", 0.0, 0.3333, 0.1225], ["Si", 0.1667, 0.6667, 0.1633], ["Si", 0.3333, 0.0, 0.1633], ["Si", 0.1667, 0.1667, 0.1633], ["Si", 0.3333, 0.5, 0.1633], ["Si", 0.5, 0.8333, 0.1633], ["Si", 0.5, 0.3333, 0.1633], ["Si", 0.6667, 0.6667, 0.1633], ["Si", 0.8333, 0.0, 0.1633], ["Si", 0.6667, 0.1667, 0.1633], ["Si", 0.8333, 0.5, 0.1633], ["Si", 0.0, 0.8333, 0.1633], ["Si", 0.0, 0.3333, 0.1633], ["C", 1.0, 0.5, 0.1768], ["C", 0.1667, 0.8333, 0.1768], ["C", 0.0, 0.0, 0.1768], ["C", 0.1667, 0.3333, 0.1768], ["C", 0.3333, 0.6667, 0.1768], ["C", 0.3333, 0.1667, 0.1768], ["C", 0.5, 0.5, 0.1768], ["C", 0.6667, 0.8333, 0.1768], ["C", 0.5, 1.0, 0.1768], ["C", 0.6667, 0.3333, 0.1768], ["C", 0.8333, 0.6667, 0.1768], ["C", 0.8333, 0.1667, 0.1768], ["Si", 1.0, 0.5, 0.2177], ["Si", 0.1667, 0.8333, 0.2177], ["Si", 0.0, 0.0, 0.2177], ["Si", 0.1667, 0.3333, 0.2177], ["Si", 0.3333, 0.6667, 0.2177], ["Si", 0.3333, 0.1667, 0.2177], ["Si", 0.5, 0.5, 0.2177], ["Si", 0.6667, 0.8333, 0.2177], ["Si", 0.5, 1.0, 0.2177], ["Si", 0.6667, 0.3333, 0.2177], ["Si", 0.8333, 0.6667, 0.2177], ["Si", 0.8333, 0.1667, 0.2177], ["C", 0.1667, 0.6667, 0.2314], ["C", 0.3333, 0.0, 0.2314], ["C", 0.1667, 0.1667, 0.2314], ["C", 0.3333, 0.5, 0.2314], ["C", 0.5, 0.8333, 0.2314], ["C", 0.5, 0.3333, 0.2314], ["C", 0.6667, 0.6667, 0.2314], ["C", 0.8333, 0.0, 0.2314], ["C", 0.6667, 0.1667, 0.2314], ["C", 0.8333, 0.5, 0.2314], ["C", 0.0, 0.8333, 0.2314], ["C", 0.0, 0.3333, 0.2314], ["H", 0.1667, 0.6667, 0.2545], ["H", 0.3333, 0.0, 0.2545], ["H", 0.1667, 0.1667, 0.2545], ["H", 0.3333, 0.5, 0.2545], ["H", 0.5, 0.8333, 0.2545], ["H", 0.5, 0.3333, 0.2545], ["H", 0.6667, 0.6667, 0.2545], ["H", 0.8333, 0.0, 0.2545], ["H", 0.6667, 0.1667, 0.2545], ["H", 0.8333, 0.5, 0.2545], ["H", 0.0, 0.8333, 0.2545], ["H", 0.0, 0.3333, 0.2545], ["Sr", 0.2479, 0.8387, 0.8034], ["O", 0.8231, 0.6885, 0.6287], ["O", 0.4587, 0.2677, 0.8576], ["Ta", 0.244, 0.6353, 0.8661], ["O", 0.1959, 0.0165, 0.9158], ["Sr", 0.5637, 0.2647, 0.8093], ["O", 0.3143, 0.641, 0.9045], ["O", 0.1857, 0.8564, 0.9673], ["O", 0.9683, 0.6691, 0.7901], ["O", 0.0365, 0.9985, 0.627], ["O", 0.5301, 0.5189, 0.965], ["O", 0.172, 0.2482, 0.7604], ["Ta", 0.6962, 0.6661, 0.9369], ["O", 0.2528, 0.3251, 0.8869], ["Sr", 0.2393, 0.8369, 0.72], ["O", 0.4941, 0.4226, 0.7123], ["O", 0.7061, 0.3067, 0.7073], ["O", 0.847, 0.8011, 0.9135], ["O", 0.5578, 0.7146, 0.7662], ["O", 0.4012, 0.1444, 0.7376], ["O", 0.7877, 0.0252, 0.7467], ["Sr", 0.8555, 0.5242, 0.6606], ["O", 0.6685, 0.3418, 0.6298], ["O", 0.3435, 0.6798, 0.9647], ["O", 0.9308, 0.3407, 0.7758], ["O", 0.8192, 0.1612, 0.9627], ["Sr", 0.3469, 0.0248, 0.8745], ["Ta", 0.9907, 0.5117, 0.7977], ["Sr", 0.9611, 0.1578, 0.8007], ["O", 0.0172, 0.5037, 0.6276], ["Sr", 0.9828, 0.0585, 0.9191], ["O", 0.5354, 0.5343, 0.6276], ["Ta", 0.3234, 0.0128, 0.9424], ["O", 0.7827, 0.6659, 0.6867], ["O", 0.551, 0.6923, 0.9157], ["Sr", 0.7227, 0.6357, 0.794], ["O", 0.7646, 0.9058, 0.678], ["Sr", 0.4447, 0.822, 0.6615], ["O", 0.51, 0.6402, 0.6763], ["Sr", 0.0919, 0.4303, 0.9273], ["O", 0.6238, 0.9794, 0.9175], ["O", 0.4936, 0.0, 0.6268], ["Sr", 0.6635, 0.165, 0.6594], ["O", 0.4969, 0.1556, 0.9203], ["Sr", 0.4032, 0.3458, 0.9278], ["O", 0.1058, 0.9355, 0.7485], ["Sr", 0.6369, 0.7896, 0.8698], ["Ta", 0.3486, 0.3637, 0.8503], ["O", 0.001, 0.9918, 0.9646], ["O", 0.1315, 0.899, 0.8451], ["O", 0.3437, 0.9853, 0.6764], ["O", 0.4952, 0.9912, 0.9652], ["Sr", 0.7917, 0.4664, 0.8731], ["Sr", 0.936, 0.2966, 0.7267], ["O", 0.0942, 0.988, 0.6827], ["Ta", 0.6821, 0.1748, 0.9358], ["O", 0.8306, 0.1608, 0.6274], ["O", 0.0099, 0.5261, 0.963], ["Sr", 0.3723, 0.571, 0.7192], ["Ta", 0.2391, 0.1165, 0.7611], ["O", 0.3452, 0.1669, 0.9674], ["O", 0.7933, 0.6938, 0.8479], ["O", 0.8328, 0.671, 0.9658], ["O", 0.168, 0.3411, 0.6294], ["O", 0.1396, 0.5603, 0.8271], ["O", 0.3586, 0.8224, 0.8535], ["O", 0.3768, 0.567, 0.8517], ["Ta", 0.464, 0.795, 0.9336], ["O", 0.9086, 0.9112, 0.8032], ["O", 0.9524, 0.3588, 0.6749], ["O", 0.1822, 0.3301, 0.9617], ["O", 0.4742, 0.8529, 0.7229], ["O", 0.1819, 0.616, 0.7697], ["O", 0.1586, 0.8232, 0.6278], ["Ta", 0.9495, 0.8791, 0.8406], ["O", 0.6662, 0.5107, 0.9143], ["Ta", 0.1415, 0.4817, 0.6584], ["O", 0.9021, 0.9947, 0.8626], ["Sr", 0.3165, 0.5155, 0.7948], ["O", 0.6572, 0.831, 0.6266], ["O", 0.0609, 0.5858, 0.8838], ["Ta", 0.2052, 0.9853, 0.6516], ["O", 0.6696, 0.3065, 0.9643], ["O", 0.3029, 0.6341, 0.6289], ["O", 0.2038, 0.6404, 0.6846], ["Sr", 0.9779, 0.1274, 0.66], ["Sr", 0.8862, 0.8701, 0.7179], ["O", 0.824, 0.4152, 0.8228], ["Ta", 0.6913, 0.7248, 0.6581], ["O", 0.6512, 0.4101, 0.7645], ["Sr", 0.3954, 0.3694, 0.6614], ["O", 0.4944, 0.4575, 0.817], ["O", 0.1928, 0.2807, 0.8255], ["O", 0.6436, 0.8148, 0.9634], ["O", 0.3266, 0.1588, 0.6291], ["O", 0.3341, 0.8648, 0.9196], ["Sr", 0.0238, 0.7163, 0.9287], ["O", 0.5215, 0.9711, 0.7842], ["Ta", 0.5904, 0.8995, 0.7558], ["Ta", 0.5729, 0.326, 0.7298], ["O", 0.303, 0.0953, 0.7962], ["O", 0.2014, 0.3824, 0.6856], ["O", 0.8156, 0.2935, 0.9094]]}, "structure_after_r2scan": {"lattice_angstrom": [[9.228, 5.328, 0.0], [-9.228, 5.328, 0.0], [0.0, 0.0, 46.257]], "sites_fractional": [["Si", 0.0001, 0.4995, 0.5915], ["Si", 0.1643, 0.829, 0.5909], ["Si", 0.0046, 0.9996, 0.592], ["Si", 0.1661, 0.3349, 0.5926], ["Si", 0.3279, 0.6603, 0.593], ["Si", 0.3331, 0.1679, 0.5918], ["Si", 0.5075, 0.5082, 0.5927], ["Si", 0.6643, 0.8345, 0.5912], ["Si", 0.5, 0.0007, 0.5922], ["Si", 0.6664, 0.3345, 0.5943], ["Si", 0.8304, 0.6722, 0.5928], ["Si", 0.8323, 0.1654, 0.5928], ["C", 0.1662, 0.6654, 0.5783], ["C", 0.3311, 0.9998, 0.579], ["C", 0.1676, 0.1692, 0.5789], ["C", 0.3348, 0.4992, 0.5794], ["C", 0.4952, 0.8307, 0.5791], ["C", 0.5004, 0.3352, 0.58], ["C", 0.6679, 0.6707, 0.5775], ["C", 0.8357, 0.9998, 0.5792], ["C", 0.6668, 0.1685, 0.5791], ["C", 0.8328, 0.5029, 0.5803], ["C", 0.9999, 0.8323, 0.5784], ["C", 0.9996, 0.3331, 0.5787], ["Si", 0.1669, 0.6665, 0.5377], ["Si", 0.333, 0.0, 0.538], ["Si", 0.1668, 0.1675, 0.538], ["Si", 0.3338, 0.4999, 0.5383], ["Si", 0.4986, 0.8323, 0.5382], ["Si", 0.5, 0.3335, 0.5385], ["Si", 0.6669, 0.6673, 0.5376], ["Si", 0.834, 0.9999, 0.5383], ["Si", 0.6669, 0.1674, 0.5384], ["Si", 0.8329, 0.5004, 0.5386], ["Si", 0.9994, 0.8327, 0.5378], ["Si", 0.9998, 0.333, 0.5381], ["C", 0.1667, 0.5, 0.5245], ["C", 0.3333, 0.8333, 0.5245], ["C", 0.1667, 1.0, 0.5245], ["C", 0.3333, 0.3333, 0.5245], ["C", 0.5, 0.6667, 0.5245], ["C", 0.5, 0.1667, 0.5245], ["C", 0.6667, 0.5, 0.5245], ["C", 0.8333, 0.8333, 0.5245], ["C", 0.6667, 1.0, 0.5245], ["C", 0.8333, 0.3333, 0.5245], ["C", 0.0, 0.6667, 0.5245], ["C", 0.0, 0.1667, 0.5245], ["Si", 0.1667, 0.5, 0.4836], ["Si", 0.3333, 0.8333, 0.4836], ["Si", 0.1667, 1.0, 0.4836], ["Si", 0.3333, 0.3333, 0.4836], ["Si", 0.5, 0.6667, 0.4836], ["Si", 0.5, 0.1667, 0.4836], ["Si", 0.6667, 0.5, 0.4836], ["Si", 0.8333, 0.8333, 0.4836], ["Si", 0.6667, 1.0, 0.4836], ["Si", 0.8333, 0.3333, 0.4836], ["Si", 0.0, 0.6667, 0.4836], ["Si", 0.0, 0.1667, 0.4836], ["C", 0.1667, 0.6667, 0.4699], ["C", 0.3333, 0.0, 0.4699], ["C", 0.1667, 0.1667, 0.4699], ["C", 0.3333, 0.5, 0.4699], ["C", 0.5, 0.8333, 0.4699], ["C", 0.5, 0.3333, 0.4699], ["C", 0.6667, 0.6667, 0.4699], ["C", 0.8333, 0.0, 0.4699], ["C", 0.6667, 0.1667, 0.4699], ["C", 0.8333, 0.5, 0.4699], ["C", 0.0, 0.8333, 0.4699], ["C", 0.0, 0.3333, 0.4699], ["Si", 0.1667, 0.6667, 0.4291], ["Si", 0.3333, 0.0, 0.4291], ["Si", 0.1667, 0.1667, 0.4291], ["Si", 0.3333, 0.5, 0.4291], ["Si", 0.5, 0.8333, 0.4291], ["Si", 0.5, 0.3333, 0.4291], ["Si", 0.6667, 0.6667, 0.4291], ["Si", 0.8333, 0.0, 0.4291], ["Si", 0.6667, 0.1667, 0.4291], ["Si", 0.8333, 0.5, 0.4291], ["Si", 0.0, 0.8333, 0.4291], ["Si", 0.0, 0.3333, 0.4291], ["C", 1.0, 0.5, 0.4156], ["C", 0.1667, 0.8333, 0.4156], ["C", 0.0, 0.0, 0.4156], ["C", 0.1667, 0.3333, 0.4156], ["C", 0.3333, 0.6667, 0.4156], ["C", 0.3333, 0.1667, 0.4156], ["C", 0.5, 0.5, 0.4156], ["C", 0.6667, 0.8333, 0.4156], ["C", 0.5, 1.0, 0.4156], ["C", 0.6667, 0.3333, 0.4156], ["C", 0.8333, 0.6667, 0.4156], ["C", 0.8333, 0.1667, 0.4156], ["Si", 1.0, 0.5, 0.3747], ["Si", 0.1667, 0.8333, 0.3747], ["Si", 0.0, 0.0, 0.3747], ["Si", 0.1667, 0.3333, 0.3747], ["Si", 0.3333, 0.6667, 0.3747], ["Si", 0.3333, 0.1667, 0.3747], ["Si", 0.5, 0.5, 0.3747], ["Si", 0.6667, 0.8333, 0.3747], ["Si", 0.5, 1.0, 0.3747], ["Si", 0.6667, 0.3333, 0.3747], ["Si", 0.8333, 0.6667, 0.3747], ["Si", 0.8333, 0.1667, 0.3747], ["C", 0.1667, 0.6667, 0.3611], ["C", 0.3333, 0.0, 0.3611], ["C", 0.1667, 0.1667, 0.3611], ["C", 0.3333, 0.5, 0.3611], ["C", 0.5, 0.8333, 0.3611], ["C", 0.5, 0.3333, 0.3611], ["C", 0.6667, 0.6667, 0.3611], ["C", 0.8333, 0.0, 0.3611], ["C", 0.6667, 0.1667, 0.3611], ["C", 0.8333, 0.5, 0.3611], ["C", 0.0, 0.8333, 0.3611], ["C", 0.0, 0.3333, 0.3611], ["H", 0.1667, 0.6667, 0.3379], ["H", 0.3333, 0.0, 0.3379], ["H", 0.1667, 0.1667, 0.3379], ["H", 0.3333, 0.5, 0.3379], ["H", 0.5, 0.8333, 0.3379], ["H", 0.5, 0.3333, 0.3379], ["H", 0.6667, 0.6667, 0.3379], ["H", 0.8333, 0.0, 0.3379], ["H", 0.6667, 0.1667, 0.3379], ["H", 0.8333, 0.5, 0.3379], ["H", 0.0, 0.8333, 0.3379], ["H", 0.0, 0.3333, 0.3379], ["Si", 0.0008, 0.5029, 0.9978], ["Si", 0.1674, 0.8348, 0.003], ["Si", 0.9998, 0.9972, 0.9987], ["Si", 0.1678, 0.3313, 0.9971], ["Si", 0.3337, 0.6667, 0.0001], ["Si", 0.3341, 0.1686, 0.0031], ["Si", 0.5023, 0.5004, 0.0006], ["Si", 0.6654, 0.831, 0.9988], ["Si", 0.4993, 0.9976, 0.0015], ["Si", 0.6669, 0.3296, 0.0002], ["Si", 0.8318, 0.6643, 0.0015], ["Si", 0.832, 0.1642, 0.9989], ["C", 0.1674, 0.6662, 0.0134], ["C", 0.3354, 0.0012, 0.0151], ["C", 0.1655, 0.1662, 0.0134], ["C", 0.3331, 0.4991, 0.0125], ["C", 0.5003, 0.8319, 0.0135], ["C", 0.5029, 0.3345, 0.0141], ["C", 0.6669, 0.6675, 0.014], ["C", 0.8322, 0.9986, 0.0124], ["C", 0.6667, 0.164, 0.0138], ["C", 0.833, 0.4976, 0.0132], ["C", 0.9986, 0.8311, 0.0142], ["C", 0.0003, 0.3333, 0.0112], ["Si", 0.1665, 0.6658, 0.0544], ["Si", 0.3339, 0.0002, 0.0554], ["Si", 0.1657, 0.1668, 0.0542], ["Si", 0.3328, 0.4995, 0.0538], ["Si", 0.5003, 0.8329, 0.0544], ["Si", 0.501, 0.3341, 0.0548], ["Si", 0.6667, 0.6673, 0.0546], ["Si", 0.833, 0.9997, 0.0537], ["Si", 0.667, 0.1661, 0.0545], ["Si", 0.8334, 0.4992, 0.0542], ["Si", 0.9993, 0.833, 0.0547], ["Si", 0.0001, 0.3332, 0.0532], ["C", 0.1667, 0.5, 0.0679], ["C", 0.3333, 0.8333, 0.0679], ["C", 0.1667, 1.0, 0.0679], ["C", 0.3333, 0.3333, 0.0679], ["C", 0.5, 0.6667, 0.0679], ["C", 0.5, 0.1667, 0.0679], ["C", 0.6667, 0.5, 0.0679], ["C", 0.8333, 0.8333, 0.0679], ["C", 0.6667, 1.0, 0.0679], ["C", 0.8333, 0.3333, 0.0679], ["C", 0.0, 0.6667, 0.0679], ["C", 0.0, 0.1667, 0.0679], ["Si", 0.1667, 0.5, 0.1089], ["Si", 0.3333, 0.8333, 0.1089], ["Si", 0.1667, 1.0, 0.1089], ["Si", 0.3333, 0.3333, 0.1089], ["Si", 0.5, 0.6667, 0.1089], ["Si", 0.5, 0.1667, 0.1089], ["Si", 0.6667, 0.5, 0.1089], ["Si", 0.8333, 0.8333, 0.1089], ["Si", 0.6667, 1.0, 0.1089], ["Si", 0.8333, 0.3333, 0.1089], ["Si", 0.0, 0.6667, 0.1089], ["Si", 0.0, 0.1667, 0.1089], ["C", 0.1667, 0.6667, 0.1225], ["C", 0.3333, 0.0, 0.1225], ["C", 0.1667, 0.1667, 0.1225], ["C", 0.3333, 0.5, 0.1225], ["C", 0.5, 0.8333, 0.1225], ["C", 0.5, 0.3333, 0.1225], ["C", 0.6667, 0.6667, 0.1225], ["C", 0.8333, 0.0, 0.1225], ["C", 0.6667, 0.1667, 0.1225], ["C", 0.8333, 0.5, 0.1225], ["C", 0.0, 0.8333, 0.1225], ["C", 0.0, 0.3333, 0.1225], ["Si", 0.1667, 0.6667, 0.1633], ["Si", 0.3333, 0.0, 0.1633], ["Si", 0.1667, 0.1667, 0.1633], ["Si", 0.3333, 0.5, 0.1633], ["Si", 0.5, 0.8333, 0.1633], ["Si", 0.5, 0.3333, 0.1633], ["Si", 0.6667, 0.6667, 0.1633], ["Si", 0.8333, 0.0, 0.1633], ["Si", 0.6667, 0.1667, 0.1633], ["Si", 0.8333, 0.5, 0.1633], ["Si", 0.0, 0.8333, 0.1633], ["Si", 0.0, 0.3333, 0.1633], ["C", 1.0, 0.5, 0.1768], ["C", 0.1667, 0.8333, 0.1768], ["C", 0.0, 0.0, 0.1768], ["C", 0.1667, 0.3333, 0.1768], ["C", 0.3333, 0.6667, 0.1768], ["C", 0.3333, 0.1667, 0.1768], ["C", 0.5, 0.5, 0.1768], ["C", 0.6667, 0.8333, 0.1768], ["C", 0.5, 1.0, 0.1768], ["C", 0.6667, 0.3333, 0.1768], ["C", 0.8333, 0.6667, 0.1768], ["C", 0.8333, 0.1667, 0.1768], ["Si", 1.0, 0.5, 0.2177], ["Si", 0.1667, 0.8333, 0.2177], ["Si", 0.0, 0.0, 0.2177], ["Si", 0.1667, 0.3333, 0.2177], ["Si", 0.3333, 0.6667, 0.2177], ["Si", 0.3333, 0.1667, 0.2177], ["Si", 0.5, 0.5, 0.2177], ["Si", 0.6667, 0.8333, 0.2177], ["Si", 0.5, 1.0, 0.2177], ["Si", 0.6667, 0.3333, 0.2177], ["Si", 0.8333, 0.6667, 0.2177], ["Si", 0.8333, 0.1667, 0.2177], ["C", 0.1667, 0.6667, 0.2314], ["C", 0.3333, 0.0, 0.2314], ["C", 0.1667, 0.1667, 0.2314], ["C", 0.3333, 0.5, 0.2314], ["C", 0.5, 0.8333, 0.2314], ["C", 0.5, 0.3333, 0.2314], ["C", 0.6667, 0.6667, 0.2314], ["C", 0.8333, 0.0, 0.2314], ["C", 0.6667, 0.1667, 0.2314], ["C", 0.8333, 0.5, 0.2314], ["C", 0.0, 0.8333, 0.2314], ["C", 0.0, 0.3333, 0.2314], ["H", 0.1667, 0.6667, 0.2545], ["H", 0.3333, 0.0, 0.2545], ["H", 0.1667, 0.1667, 0.2545], ["H", 0.3333, 0.5, 0.2545], ["H", 0.5, 0.8333, 0.2545], ["H", 0.5, 0.3333, 0.2545], ["H", 0.6667, 0.6667, 0.2545], ["H", 0.8333, 0.0, 0.2545], ["H", 0.6667, 0.1667, 0.2545], ["H", 0.8333, 0.5, 0.2545], ["H", 0.0, 0.8333, 0.2545], ["H", 0.0, 0.3333, 0.2545], ["Sr", 0.1773, 0.8213, 0.8005], ["O", 0.822, 0.6897, 0.6283], ["O", 0.3881, 0.2247, 0.8557], ["Ta", 0.2225, 0.6302, 0.8615], ["O", 0.1868, 0.0184, 0.9167], ["Sr", 0.5217, 0.2365, 0.8099], ["O", 0.35, 0.6925, 0.8939], ["O", 0.1812, 0.8565, 0.9677], ["O", 0.9168, 0.6344, 0.7863], ["O", 0.0354, 0.9998, 0.6271], ["O", 0.5171, 0.5039, 0.9654], ["O", 0.1364, 0.2298, 0.7566], ["Ta", 0.6753, 0.6386, 0.9374], ["O", 0.2355, 0.3522, 0.8859], ["Sr", 0.2279, 0.8466, 0.7148], ["O", 0.4818, 0.417, 0.7132], ["O", 0.7019, 0.3159, 0.7075], ["O", 0.8274, 0.7694, 0.9131], ["O", 0.4986, 0.6819, 0.7676], ["O", 0.3807, 0.1328, 0.7349], ["O", 0.7485, 0.9745, 0.7519], ["Sr", 0.8529, 0.525, 0.6597], ["O", 0.6669, 0.3413, 0.6296], ["O", 0.3426, 0.6804, 0.9639], ["O", 0.8626, 0.3002, 0.7759], ["O", 0.8136, 0.1578, 0.9626], ["Sr", 0.3069, 0.9935, 0.8745], ["Ta", 0.9333, 0.4761, 0.7967], ["Sr", 0.9198, 0.1212, 0.7932], ["O", 0.0132, 0.5019, 0.6269], ["Sr", 0.8987, 0.0167, 0.9236], ["O", 0.5355, 0.5341, 0.6274], ["Ta", 0.3146, 0.0134, 0.9426], ["O", 0.7736, 0.6601, 0.6863], ["O", 0.5252, 0.6677, 0.9193], ["Sr", 0.677, 0.6101, 0.7951], ["O", 0.7596, 0.9028, 0.6774], ["Sr", 0.4407, 0.8207, 0.6607], ["O", 0.5048, 0.638, 0.6756], ["Sr", 0.0794, 0.4204, 0.9262], ["O", 0.6241, 0.9785, 0.9187], ["O", 0.4969, 0.0007, 0.6267], ["Sr", 0.6657, 0.167, 0.6595], ["O", 0.4892, 0.1477, 0.9196], ["Sr", 0.3667, 0.3337, 0.9275], ["O", 0.0864, 0.9204, 0.7484], ["Sr", 0.5779, 0.7256, 0.8703], ["Ta", 0.2988, 0.3373, 0.8478], ["O", 0.9982, 0.9885, 0.9645], ["O", 0.0845, 0.8817, 0.8466], ["O", 0.3463, 0.993, 0.6742], ["O", 0.4929, 0.993, 0.9649], ["Sr", 0.7863, 0.4647, 0.8746], ["Sr", 0.9654, 0.3648, 0.7277], ["O", 0.0883, 0.9709, 0.6831], ["Ta", 0.6723, 0.1766, 0.9368], ["O", 0.832, 0.1601, 0.6274], ["O", 0.007, 0.5218, 0.9629], ["Sr", 0.3625, 0.5655, 0.7174], ["Ta", 0.2167, 0.1085, 0.7574], ["O", 0.344, 0.169, 0.9676], ["O", 0.7528, 0.6613, 0.8487], ["O", 0.8207, 0.6577, 0.9658], ["O", 0.1644, 0.3392, 0.6289], ["O", 0.091, 0.5438, 0.8243], ["O", 0.3079, 0.8092, 0.8442], ["O", 0.3364, 0.5505, 0.8445], ["Ta", 0.461, 0.7996, 0.933], ["O", 0.8582, 0.8787, 0.806], ["O", 0.9485, 0.3585, 0.6743], ["O", 0.1762, 0.3324, 0.9619], ["O", 0.4519, 0.8386, 0.7221], ["O", 0.1094, 0.5526, 0.7643], ["O", 0.1572, 0.8213, 0.6276], ["Ta", 0.8988, 0.8544, 0.8438], ["O", 0.6321, 0.4843, 0.9131], ["Ta", 0.137, 0.479, 0.6568], ["O", 0.8361, 0.9557, 0.8661], ["Sr", 0.2663, 0.4906, 0.7925], ["O", 0.6536, 0.8303, 0.6264], ["O", 0.0564, 0.5787, 0.8852], ["Ta", 0.1988, 0.9842, 0.6502], ["O", 0.6667, 0.3084, 0.9647], ["O", 0.2999, 0.6327, 0.6285], ["O", 0.1937, 0.6362, 0.6839], ["Sr", 0.9746, 0.1266, 0.661], ["Sr", 0.8643, 0.8579, 0.7183], ["O", 0.7774, 0.3952, 0.8241], ["Ta", 0.6861, 0.7211, 0.657], ["O", 0.6178, 0.3901, 0.7659], ["Sr", 0.3955, 0.369, 0.6611], ["O", 0.446, 0.4256, 0.8163], ["O", 0.1357, 0.2532, 0.825], ["O", 0.6495, 0.815, 0.9628], ["O", 0.3237, 0.1602, 0.6287], ["O", 0.3182, 0.8562, 0.9216], ["Sr", 0.0168, 0.7142, 0.931], ["O", 0.4712, 0.9508, 0.7825], ["Ta", 0.5482, 0.8726, 0.7573], ["Ta", 0.5582, 0.3166, 0.7297], ["O", 0.2672, 0.0877, 0.7934], ["O", 0.1974, 0.38, 0.6844], ["O", 0.8073, 0.2909, 0.91]]}, "definitions": "The barrier for holes is the channel's valence edge less the insulator's, and that for electrons is the insulator's conduction edge less the channel's. By our own rule, the glass's valence edge passes over one filled level for every 20 anions, which in oxides usually puts it 0.2 to 0.7 eV under the highest, and with nitrogen can put it further. Its conduction edge passes over up to as many empty levels that are spread over fewer than ten atoms.", "run_times": ["r²SCAN and HSE06 on the channel's crystal (8 atoms): 8 s on 16 vCPUs (Intel Xeon).", "melt, quench and vibrations of the glass with PET-MAD, 6 runs (104 atoms): 2,223 to 2,954 s each on 4 vCPUs (AMD EPYC).", "r²SCAN relaxation of the glass in the DFT code, 6 runs (104 atoms): 167 to 684 s each on 16 vCPUs (AMD EPYC).", "levels of the glass in the DFT code, once with HSE06 and twice with dielectric-dependent PBE0, 6 runs (104 atoms): 292 to 450 s each on 16 vCPUs (AMD EPYC).", "melt and quench of the insulator on the channel with PET-MAD, 10 runs (271 atoms): 1,277 to 4,691 s each on 16 vCPUs (AMD EPYC).", "r²SCAN relaxation of the stack in the DFT code, 10 runs (367 atoms): 240 to 507 s each on 16 vCPUs (AMD EPYC)."]}